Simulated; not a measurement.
{"formula": "Na6OSe2", "space_group": "P-3m1", "property": "Bader charges", "method": {"name": "r²SCAN, with Bader's analysis of the density", "program": "our DFT code", "known_error": "In our tests on over 100 crystals, our DFT code's and VASP's mean charges of an element differed by 0.01 e in the median, and by about 0.3 e at most, in perchlorates, where our DFT code's match a calculation with all the electrons."}, "notes": ["A Bader charge is not an oxidation state: in a salt it's usually smaller, and in an alloy it also counts how the atoms share the space.", "Our own script averages the atoms' charges, and gives any maximum of the density on a bond between two like atoms of a non-metal or metalloid to those atoms.", "The remaining notes are on the crystal's structure and ground state.", "The gap in r²SCAN is typically 20 to 30% too narrow, by our tests."], "values": {"mean_charges_e": {"Na": 0.82, "O": -1.64, "Se": -1.66}, "mean_basin_volumes_Å3": {"Na": 10.0, "O": 24.0, "Se": 47.7}}, "structure": {"cell": {"a": 6.583, "c": 4.783}, "sites": [["Na", "6i", 0.1728, 0.8272, 0.2268], ["O", "1a", 0, 0, 0], ["Se", "2d", "1/3", "2/3", 0.7262]], "relaxed_in": "r²SCAN", "starting_structure": "a calculated one from the Alexandria database"}, "ground_state": {"method": "r²SCAN", "program": "our DFT code", "energy_above_hull_meV_per_atom": 47, "magnetic_order": "none"}, "run_times": {"this_property": ["Our DFT code, r²SCAN single point with Bader charges (9 atoms, 243 k-points): 14 s on 4 vCPUs (Intel Xeon)."]}}